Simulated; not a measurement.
{"formula": "Ni2RhPd", "space_group": "I4/mmm", "property": "optical response and colour of a metal", "method": {"name": "r²SCAN", "program": "dft", "known_error": "In our tests on 21 metals, its reflectance near 633 nm missed the measured one by 4 percentage points in the median, but by 19 to 28 in copper, TiN and AuAl₂, and in an earlier test by 38 in VN."}, "notes": ["The spectrum is that of independent particles, without local fields or spin–orbit coupling. The free electrons' damping isn't calculated, but taken as 0.1 eV. The transitions between bands are smeared by 0.1 eV, and their lifetimes, which would smooth peaks and dips, are left out.", "A reflectance is a flat surface's at normal incidence, and the colour is that of its mirror reflection in daylight. They and ε are means over polarisations. The film is free-standing and has that mean ε, and the sunlight is AM1.5G. The sphere is far smaller than the wavelength, and a value for a range is a mean over photon energy.", "These are the figures of the magnetic order that is given, and can change much with that order. The plasma energy and colour can be far off if the moments are false.", "The lowest plasmon is taken as the first energy at which ε₁ rises through zero with an ε₂ under 2, or under 5 if that zero is sharp.", "The remaining notes are on the crystal's structure and ground state.", "r²SCAN can give a metal moments that are too large, or that the real one lacks, and can choose the wrong order."], "caution": "The crystal's structure or ground state is in some doubt; see the notes after the results.", "structure": {"cell": {"a": 3.761, "c": 7.156}, "sites": [["Ni", "4d", 0, 0.5, 0.25], ["Rh", "2a", 0, 0, 0], ["Pd", "2b", 0, 0, 0.5]], "relaxed_in": "r²SCAN", "starting_structure": "a calculated one from the Alexandria database"}, "values": {"unscreened_plasma_energy_of_free_electrons_eV": 6.33, "least_unscreened_plasma_energy_over_polarisations_eV": 5.8, "polarisation_of_plasmon_and_onset": "across c", "lowest_plasmon_eV": null, "interband_onset_eV": null, "reflectance_percent": {"450 nm": 68, "550 nm": 72, "633 nm": 74, "650 nm": 74}, "permittivity_at_633_nm": {"ε1": -20, "ε2": 26}, "interband_ε2": {"0.5 eV": 107, "0.75 eV": 57, "1 eV": 47, "1.25 eV": 42, "1.5 eV": 39, "2 eV": 25, "3 eV": 12, "5 eV": 4.7}, "plasmonic_quality_−ε1/ε2_at_633_nm": 0.78, "colour_CIELAB": {"L*": 88, "a*": -1, "b*": 3, "C*": 3}, "sunlight_absorbed_by_an_opaque_piece_percent": 25, "daylight_through_a_10_nm_film_percent": 17, "width_of_hyperbolic_range_eV": 0.0, "absorption_of_a_small_sphere_in_water_um2_per_um3": {"400 to 700 nm": 12, "700 to 1350 nm": 2.8}, "mean_interband_ε2_from_800_to_2500_nm": 53}, "ground_state": {"method": "r²SCAN", "program": "dft", "energy_above_hull_meV_per_atom": 56, "magnetic_order": "ferromagnetic"}, "notes_on_the_results": {"notes": ["The free electrons' plasma energy is 6.33 eV (6.6 across c and 5.8 along c). The plasmon is given for light polarised across c, where the crystal conducts best. That polarisation's ε₁ first rises through zero at 8.14 eV, but with an ε₂ of 2.1 that is too damped to count as a plasmon. With such a loss a zero counts only if its width is under a fifth of its energy, and this one's width is 4.44 eV. That polarisation has no plasmon up to 24 eV.", "For light polarised across c, the ε₂ of the transitions between bands is already over 1 at 0.3 eV, the lowest energy that is looked at, so no onset is given.", "The absorption of a small sphere of it in water has no strong, clear peak between 0.5 and 5 eV, but rises to 111 μm² per μm³ by 5 eV. The sphere's plasmon needs ε₁ near −3.5 and a small ε₂.", "The remaining notes are on the crystal's structure and ground state.", "The ground state leaves out spin–orbit coupling, which is strong on Rh, and can change or remove the moments, and with them the order and any gap."]}, "run_times": {"this_property": ["r²SCAN single point with independent-particle optics (4 atoms, 4,500 k-points, 2,250-point k-mesh for the optics, 76 bands, k·p interpolation between the k-points, spin-polarised): 4.6 min on 4 vCPUs (Intel Xeon)."]}}